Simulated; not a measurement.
{"formula": "MgCoB4", "space_group": "Pbam", "property": "Bader charges", "method": {"name": "r²SCAN, with Bader's analysis of the density", "program": "our DFT code", "known_error": "In our tests on over 100 crystals, our DFT code's and VASP's mean charges of an element differed by 0.01 e in the median, and by about 0.3 e at most, in perchlorates, where our DFT code's match a calculation with all the electrons."}, "notes": ["Sites are numbered by element in the order of the structure's list, and are given only where an element's atoms differ by 0.05 e or more.", "A Bader charge is not an oxidation state: in a salt it's usually smaller, and in an alloy it also counts how the atoms share the space.", "Our own script averages the atoms' charges, and gives any maximum of the density on a bond between two like atoms of a non-metal or metalloid to those atoms.", "Electrons between the atoms, as in an electride, count as an atom's unless the density has a maximum there."], "structure": {"cell": {"a": 5.784, "b": 11.13, "c": 3.13}, "sites": [["Mg", "4g", 0.128, 0.1505, 0], ["Co", "4g", 0.1388, 0.4101, 0], ["B", "4h", 0.0203, 0.6938, 0.5], ["B", "4h", 0.1133, 0.5486, 0.5], ["B", "4h", 0.136, 0.9703, 0.5], ["B", "4h", 0.2089, 0.8153, 0.5]], "relaxed_in": "r²SCAN", "starting_structure": "a calculated one from the Open Quantum Materials Database"}, "values": {"mean_charges_e": {"Mg": 1.72, "Co": 0.28, "B": -0.5}, "charges_of_unlike_sites_e": {"B1": -0.51, "B2": -0.55, "B3": -0.45, "B4": -0.49}, "mean_basin_volumes_Å3": {"Mg": 4.9, "Co": 9.5, "B": 9.0}}, "ground_state": {"method": "r²SCAN", "program": "our DFT code", "energy_above_hull_meV_per_atom": 0, "magnetic_order": "none"}, "run_times": {"this_property": ["Our DFT code, r²SCAN single point with Bader charges (24 atoms, 432 k-points): 25 s on 16 vCPUs (AMD EPYC)."]}}